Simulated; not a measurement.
{"material": "amorphous Hf₅₁Zr₄₀Sr₉ oxide", "nominal_atomic_percent": {"Hf": 17.53, "O": 65.64, "Sr": 3.09, "Zr": 13.75}, "how_its_cells_were_made": "The learned potential PET-MAD-S 1.6 cooled 6 melts of about 101 atoms (starting temperature 4200 to 4500 K) at 92 to 99 K/ps, with its pressure corrected to DFT's, to 45% of their starting temperature, and then to 300 K in a few ps. VASP, in r²SCAN+rVV10 without spin, then relaxed each glass's atoms and volume at 0 K. Springs kept the hot anions from pairing. So fast a quench leaves more disorder than a real glass has, and the composition may really crystallise or unmix.", "cell": "Number 6 of 6. One cell's values scatter about the glass's.", "atoms_in_the_cell": {"Hf": 17, "O": 64, "Sr": 4, "Zr": 13}, "structure": {"method": "A learned potential's quench, last relaxed in r²SCAN+rVV10 by our DFT code.", "cubic_cell_side_angstrom": 10.877, "positions_angstrom": {"Hf": [[4.13, 2.58, 10.26], [8.24, 9.84, 5.84], [3.41, 5.43, 1.57], [10.25, 1.68, 6.18], [6.19, 7.11, 6.7], [0.09, 5.68, 1.69], [1.26, 4.08, 9.5], [6.73, 3.32, 2.29], [0.36, 9.91, 8.26], [2.58, 8.51, 2.05], [7.49, 2.92, 8.19], [8.88, 4.95, 4.89], [9.18, 3.4, 0.09], [2.6, 1.6, 7.53], [6.51, 5.34, 10.07], [6.04, 8.24, 0.19], [0.89, 0.75, 0.16]], "O": [[5.66, 1.87, 3.62], [1.8, 4.62, 2.62], [7.86, 9.64, 3.72], [7.36, 7.12, 9.96], [10.34, 10.55, 10.2], [9.65, 10.62, 7.12], [3.12, 1.08, 0.48], [7.69, 3.36, 4.12], [1.05, 0.61, 6.78], [7.46, 4.52, 0.84], [10.79, 3.62, 4.96], [5.03, 5.68, 5.53], [8.54, 0.92, 5.18], [7.7, 9.43, 0.19], [8.09, 2.11, 1.37], [8.69, 3.14, 6.59], [6.02, 5.6, 8.07], [3.8, 0.36, 6.53], [6.18, 10.63, 5.37], [4.44, 8.35, 7.05], [8.54, 2.0, 9.59], [10.37, 5.85, 6.05], [6.85, 0.93, 7.59], [5.84, 10.67, 1.8], [10.28, 8.32, 9.04], [3.49, 5.82, 8.14], [0.65, 2.99, 7.65], [1.03, 8.68, 6.65], [1.83, 6.79, 1.19], [0.34, 1.39, 1.89], [7.11, 8.88, 7.2], [9.43, 6.96, 1.15], [4.33, 0.89, 9.02], [0.23, 2.56, 10.35], [5.03, 6.23, 0.25], [1.39, 8.53, 3.67], [10.17, 3.86, 2.07], [3.76, 10.04, 3.18], [8.32, 4.46, 9.3], [5.04, 4.62, 2.6], [1.77, 9.79, 0.71], [2.07, 6.36, 5.76], [7.83, 6.05, 6.16], [5.91, 3.12, 6.68], [9.46, 8.41, 5.06], [0.93, 5.56, 8.2], [7.69, 5.93, 3.49], [4.11, 8.77, 0.66], [1.78, 0.46, 9.15], [6.01, 7.94, 4.81], [10.24, 6.35, 3.55], [3.92, 7.04, 2.81], [5.37, 9.52, 9.48], [0.12, 1.2, 4.43], [5.28, 2.41, 1.06], [9.85, 9.24, 1.98], [2.86, 4.1, 0.09], [2.87, 3.37, 6.16], [3.06, 3.24, 8.67], [5.81, 3.35, 9.46], [10.7, 5.03, 10.64], [2.28, 8.85, 8.94], [6.54, 7.91, 2.23], [2.67, 1.85, 3.35]], "Sr": [[9.4, 6.31, 8.24], [2.04, 10.62, 4.79], [6.87, 0.66, 10.58], [9.19, 0.53, 2.8]], "Zr": [[1.12, 4.59, 6.38], [5.85, 9.56, 3.47], [4.2, 1.09, 2.35], [0.43, 7.48, 5.08], [4.44, 4.46, 7.03], [6.74, 1.87, 5.33], [2.69, 7.46, 7.49], [5.66, 6.3, 3.64], [8.73, 7.85, 2.97], [3.39, 10.05, 10.11], [5.4, 10.37, 7.46], [0.86, 2.8, 3.2], [9.5, 8.73, 0.02]]}}, "density": {"method": "The volume that VASP's r²SCAN+rVV10 gave after the learned potential's quench.", "known_error": "It was 4% from the measured density (root mean square) in 45 oxide glasses and dense films.", "g_per_cm3": 7.22}, "thermal_conductivity": {"method": "Calculated by the harmonic theory of Allen and Feldman, in r²SCAN+rVV10 without spin, by our plane-wave PAW DFT code. That relaxed the cell's atoms again at its volume, to 0.003 eV/Å, and found its force constants by perturbation theory, at 500 eV and Γ. They were interpolated to 4×4×4 wavevectors, with the long-ranged forces of the Born charges. A mode's diffusivity sums its couplings to the others by the heat flux, and we gave that sum's delta function a Gaussian's standard deviation of 1.1 meV, which is four spacings of the lower half of the modes. The modes have Bose–Einstein statistics, and the structure is frozen at every temperature. Anharmonicity, the long free paths of sound waves, any electrons' heat and a film's interfaces are left out.", "known_error": "It usually reads low, and it failed its check on films. For about 55 bulk oxide glasses at room temperature, it gave a median 0.8 of the measured value, and 0.65 to 1.1 for eight in ten. About a quarter of those were measured as diffusivities, which we multiplied by our own heat capacities. For 19 oxide and nitride films the median was 0.8 too, but that range was 0.5 to 1.6, and it predicted the changes between one laboratory's films no better than assuming none. In–Zn and In–Ga–Zn oxides read 0.45 to 0.75, and no oxide of Hf or Zr could be checked. Other temperatures are nearly unchecked, and the cold values can be much lower still, as Si₃N₄'s was at 100 K.", "cautions": ["Some of these results are doubtful; see the notes after them."], "at_300_k_w_per_m_k": 0.846, "along_x_y_and_z_at_300_k_w_per_m_k": [0.868, 0.871, 0.798], "by_temperature_w_per_m_k": {"100 K": 0.423, "150 K": 0.584, "200 K": 0.703, "250 K": 0.786, "300 K": 0.846, "400 K": 0.919, "500 K": 0.959, "600 K": 0.983}, "notes_on_the_results": {"cautions": ["In this cell, some interpolated modes away from Γ are imaginary, and are left out."]}}, "dielectric_response": {"method": "Perturbation theory in r²SCAN+rVV10 by our DFT code, on a shifted 2×2×2 mesh, with the ions' part from the harmonic modes at Γ. One soft mode can dominate that part in a cell.", "known_error": "These weren't themselves checked against measurements. In 356 oxide cells both constants were a median 2% above those of a method in VASP, whose static constant erred by about 25% against measured oxides. That one was 1.6 to 1.8 times too high for five of nine films with much La or Zr, and only 0.4 to 0.6 of the four highest measured constants, those of Nb₂O₅, SrTa₂O₆, LaLuO₃ and a bismuth borate.", "electronic_dielectric_constant": 4.27, "static_dielectric_constant": 22.7, "mean_born_charges_e": {"Hf": 5.02, "O": -2.52, "Sr": 2.61, "Zr": 5.03}}, "run_times": ["r²SCAN+rVV10 relaxation, perturbation theory with a field and Allen–Feldman sums in our DFT code (98 atoms): 684 s on 16 vCPUs (AMD EPYC)."]}